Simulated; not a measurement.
{"fragment": "COH", "formula": "CHO", "face": "RuAl(110)", "about": "Part of a network of reactions for the thermal atomic layer deposition of RuAl on itself. The slab was cut from the crystal at rev-vdW-DF2's lattice (a = 2.993 Å), and is 6.3 Å thick, with its lowest 50% of atoms held and Al and Ru outermost. In rev-vdW-DF2 its surface energy is 42% above that of the lowest face that was tried, (100), at chemical potentials midway between those of the film's equilibria with its two neighbouring solids. In rev-vdW-DF2's tests of this slab with Cl, CO and an adatom, a finer k-mesh than the energies' moved an energy of adsorption by up to 0.007 eV (0.4%), a wider cell (where the site was the same) by 0.01 eV (0.6%), and more held layers by 0.05 eV (2.7%), where the percentages are of those energies' mean size. The clean slab has no moment in rev-vdW-DF2, but r²SCAN+rVV10 has a magnetic state that is 1 meV an atom lower, which isn't used.", "method": "Plane-wave PAW DFT. rev-vdW-DF2 made the structures and vibrations, from starts that learned potentials proposed, and r²SCAN+rVV10, optB88-vdW and RPBE are single points on those structures. optB88-vdW is close kin to rev-vdW-DF2, so their agreement shows little, and RPBE has no dispersion, so it binds large fragments too weakly. A star marks what is adsorbed. Each fragment is alone in its cell on a clean face, where a film that grows is crowded and rough. Energies are electronic, with no zero-point energy unless they say so. The slab is Al32Ru32, with its lowest 32 atoms held, in a cell of 1.01 nm² by 22.5 Å, with a dipole correction. Its k-mesh is 2×2 shifted for structures and 3×3 for energies, which are extrapolated from a Gaussian smearing of 0.2 eV. Each energy had a search for lower electronic states. rev-vdW-DF2's also tested for a magnet, and the other methods have spin only where it found one. Free molecules and solids were relaxed in rev-vdW-DF2 too, in cells and meshes of their own, and each method has one cutoff for them and the slab. Atoms count as bonded within 1.22 times the sum of their covalent radii plus 0.1 Å, and hollows of different stacking aren't told apart. Wavenumbers are with the slab held still, so by the reduced mass the stretch of a bond to one of its atoms is too low, by up to about half where that atom is much the lighter.", "search": "The learned potential PET-MAD relaxed 40 starts, which were made by docking it at random sites. It then tried 16 changes to the lowest. Another learned potential relaxed 96 more starts. DFT relaxed 2 of the proposed structures.", "known_errors": ["Against 9 binding energies of H, O and small molecules on Ru, Rh and Ir, derived from measurements, the mean absolute error was 0.33 eV (29% of the mean size) in rev-vdW-DF2, 0.49 (43%) in r²SCAN+rVV10, 0.33 (29%) in optB88-vdW and 0.29 (25%) in RPBE. In rev-vdW-DF2, all of them were too strong. RPBE's error is mostly that of NH₃ and two alkanes, which it binds too weakly or not at all. In rev-vdW-DF2, 7 differences between them of over 0.2 eV (0.61 on average) were 25% off, and 100% had the right sign. So rev-vdW-DF2 missed our pass mark (0.2 eV and 25%, with differences under 50% off and 85% right in sign). Trends between faces are barely tested. No measured case had a halogen, a precursor or a large ligand, or was on Mo or a compound.", "A random 75 early fragments were searched again, about three times as hard and from another seed. In rev-vdW-DF2 that found a state over 0.1 eV lower (3% of a mean formation energy) in 6 of them, by at most 0.8 eV. The larger ones among them had had about 50 to 65 starts on PET-MAD, where later ones have 112."], "formation_energy_eV": {"reaction": "CH4(g) + H2O(g) → COH* + 2.5 H2(g)", "rev-vdW-DF2": 0.91, "r²SCAN+rVV10": 0.96, "optB88-vdW": 0.96, "RPBE": 1.48, "range": "0.57 eV, 53% of their mean size (0.05 eV without RPBE)", "signs": "agree"}, "in_rev-vdW-DF2": {"bonded": "C to 2 Al and 2 Ru", "bonds_to_the_slab_Å": {"C1–Ru(s)": [1.95, 1.95], "C1–Al(s)": [2.53, 2.54]}, "own_bonds_Å": {"C1–O2": 1.34, "O2–H3": 0.98}, "bader_charge_e": -0.52, "bader_charges_e": {"C1": 0.0, "O2": -1.09, "H3": 0.57}, "work_function_eV": {"clean": 4.91, "with_it": 4.67}, "d_band_centre_of_the_bonded_atoms_when_clean_eV": -0.83, "largest_move_of_a_slab_atom_Å": 0.09, "wavenumbers_cm-1": "65 179 311 391 417 537 1134 1228 3493", "poses_and_their_eV_above_it_on_the_structures_mesh": [["C to 2 Al and 2 Ru", 0.0], ["C to 1 Ru", 0.92]], "structure_Å": "C1 0.00 0.00 1.30; O2 0.01 0.02 2.64; H3 -0.52 -0.74 2.98; Al(s) -1.77 1.26 -0.01; Al(s) 1.77 -1.24 -0.01; Ru(s) -0.87 -1.22 0.05; Ru(s) 0.87 1.24 0.06"}, "run_times": ["a search for a fragment's poses with the learned potential PET-MAD (67 atoms): 86 s on 16 vCPUs (AMD EPYC).", "relaxations with a learned potential, and not DFT (67 atoms): 9 s on one shared H100.", "rev-vdW-DF2 relaxation of a slab, 3 runs (64 to 67 atoms): 22 to 69 s each on 16 vCPUs (AMD EPYC, Intel Xeon).", "rev-vdW-DF2 single point on a slab, with a search for lower electronic states, 3 runs (64 to 67 atoms): 40 to 566 s each on 16 vCPUs (Intel Xeon).", "r²SCAN+rVV10 single point on a slab, with a search for lower electronic states, 2 runs (64 to 67 atoms): 60 to 159 s each on 16 vCPUs (AMD EPYC, Intel Xeon).", "optB88-vdW single point on a slab, with a search for lower electronic states, 2 runs (64 to 67 atoms): 26 to 61 s each on 16 vCPUs (AMD EPYC, Intel Xeon).", "RPBE single point on a slab, with a search for lower electronic states, 2 runs (64 to 67 atoms): 22 to 27 s each on 16 vCPUs (Intel Xeon).", "rev-vdW-DF2 force constants of an adsorbate by finite differences in the DFT code (67 atoms): 434 s on 16 vCPUs (Intel Xeon)."]}